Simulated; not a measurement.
{"material": "amorphous Si₆₀B₄₀ at 1.956 g/cm³", "nominal_atomic_percent": {"B": 40.0, "Si": 60.0}, "how_its_cells_were_made": "Learned potentials (NEPs) cooled 6 melts of about 100 atoms (starting temperature 2200 to 2400 K) at 5.1 to 21 K/ps, at the stated density. Of several coolings of each, the amorphous one of lowest energy was annealed by the learned potential PET-MAD. The amorphous ones were 6 from NEP89. VASP, in r²SCAN+rVV10 without spin, then relaxed each glass's atoms at 0 K. Springs hindered gas molecules from forming while it was hot. The density is an input. So fast a quench leaves far more dangling bonds than a real film has, and the composition may really crystallise or unmix.", "remarks": ["Some of these results are doubtful; see the notes after them."], "cell": "Number 3 of 3. One cell's values scatter about the glass's.", "atoms_in_the_cell": {"B": 40, "Si": 60}, "structure": {"method": "A learned potential's quench, last relaxed in r²SCAN+rVV10 by our DFT code.", "cubic_cell_side_angstrom": 12.159, "positions_angstrom": {"B": [[7.56, 3.8, 3.65], [3.73, 1.41, 1.44], [6.97, 5.71, 11.71], [11.58, 2.23, 12.14], [5.67, 1.18, 11.74], [4.24, 4.81, 1.27], [7.91, 10.78, 4.76], [4.99, 0.33, 0.92], [7.19, 5.44, 2.98], [4.25, 3.18, 0.65], [10.78, 3.3, 4.9], [6.53, 11.07, 0.53], [8.1, 4.3, 2.02], [12.11, 2.06, 1.73], [3.73, 0.74, 11.93], [11.12, 5.29, 1.72], [4.1, 2.33, 11.12], [4.92, 10.7, 0.53], [8.64, 0.86, 1.9], [5.54, 5.68, 2.15], [6.94, 5.26, 1.27], [2.79, 2.22, 0.21], [0.84, 4.68, 0.76], [9.7, 4.17, 1.41], [11.77, 5.63, 0.1], [10.15, 5.24, 0.13], [12.03, 3.87, 11.53], [1.09, 2.82, 0.52], [0.84, 3.52, 2.15], [5.62, 2.82, 11.76], [9.28, 11.3, 1.86], [7.9, 10.17, 1.4], [7.98, 11.86, 0.78], [5.64, 6.08, 0.59], [5.89, 10.72, 11.07], [10.2, 3.44, 11.96], [6.92, 0.01, 11.37], [11.36, 4.51, 7.61], [11.94, 4.07, 6.02], [5.54, 1.96, 1.19]], "Si": [[2.54, 5.78, 0.73], [7.39, 2.29, 6.93], [11.99, 7.55, 11.78], [1.54, 7.87, 10.14], [8.98, 0.03, 3.82], [2.27, 3.37, 3.58], [5.36, 2.09, 5.69], [7.72, 10.62, 6.75], [0.99, 7.48, 7.87], [4.1, 0.28, 5.05], [4.01, 5.07, 3.36], [11.04, 6.49, 7.64], [9.52, 7.62, 9.18], [10.68, 0.98, 7.19], [7.59, 8.59, 8.08], [8.67, 0.61, 10.37], [2.76, 1.05, 3.19], [5.52, 5.3, 6.63], [6.08, 3.75, 8.4], [6.62, 8.98, 10.34], [3.33, 1.91, 6.89], [5.48, 8.44, 4.64], [3.04, 5.38, 6.86], [2.59, 4.63, 9.04], [10.07, 2.15, 1.4], [3.87, 11.25, 10.9], [1.78, 3.56, 5.87], [11.84, 6.06, 5.33], [3.46, 7.35, 3.98], [3.13, 6.29, 10.65], [8.4, 8.87, 11.98], [5.75, 10.67, 5.29], [0.01, 1.43, 8.91], [8.92, 2.97, 10.46], [0.38, 3.74, 9.49], [4.01, 2.75, 9.1], [8.49, 0.39, 7.94], [3.73, 9.1, 0.46], [0.36, 0.47, 2.94], [11.97, 10.81, 11.54], [11.14, 3.61, 2.95], [7.46, 9.42, 3.32], [8.79, 3.23, 5.12], [10.88, 1.17, 4.79], [5.75, 4.06, 4.58], [1.83, 7.12, 5.75], [6.82, 4.0, 10.68], [2.0, 9.93, 10.98], [11.37, 10.81, 1.73], [10.45, 9.05, 10.86], [2.31, 7.88, 1.96], [8.14, 7.07, 3.92], [12.12, 8.47, 1.91], [10.86, 6.77, 3.18], [8.75, 6.57, 11.46], [5.08, 7.43, 11.31], [11.11, 0.69, 10.85], [10.29, 3.1, 8.48], [7.18, 2.32, 2.25], [6.86, 7.23, 6.16]]}}, "density": {"method": "It's an input.", "g_per_cm3": 1.96}, "pressure": {"method": "The static pressure at that density, in r²SCAN+rVV10 by our DFT code.", "known_error": "It was within 1.5 GPa of VASP's in 19 films. It depends on the quench, and isn't a prediction of a deposited film's stress.", "gpa": -5.1}, "thermal_conductivity": {"method": "Calculated by the harmonic theory of Allen and Feldman, in r²SCAN+rVV10 without spin, by our plane-wave PAW DFT code. That relaxed the cell's atoms again at its volume, to 0.003 eV/Å, and found its force constants by perturbation theory, at 500 eV and the k-point (¼, ¼, ¼). They were interpolated to 4×4×4 wavevectors. The long-ranged forces of the Born charges are left out in this cell, where the filled and empty levels at that k-point, which may be a defect's, lie within 0.5 eV, and the levels there are smeared by 0.05 eV. A mode's diffusivity sums its couplings to the others by the heat flux, and we gave that sum's delta function a Gaussian's standard deviation of 1.2 meV, which is four spacings of the lower half of the modes. The modes have Bose–Einstein statistics, and the structure is frozen at every temperature. Anharmonicity, the long free paths of sound waves, any electrons' heat and a film's interfaces are left out.", "known_error": "It failed its check, and can read far too low. For 17 films of silicon nitride, silicon and carbon at room temperature, it gave a median 0.7 of the measured value, and 0.4 to 1.0 for eight in ten. It told them apart no better than one constant does. Hydrogenated silicon came out at a third of the measured value, and a bulk diamond-like carbon at under a tenth. Three carbon films read 0.8 to 1.5 at room temperature, and 0.4 to 0.9 at 100 K.", "cautions": ["Some of these results are doubtful; see the notes after them."], "at_300_k_w_per_m_k": 0.631, "along_x_y_and_z_at_300_k_w_per_m_k": [0.695, 0.564, 0.635], "by_temperature_w_per_m_k": {"100 K": 0.351, "150 K": 0.479, "200 K": 0.555, "250 K": 0.602, "300 K": 0.631, "400 K": 0.665, "500 K": 0.682, "600 K": 0.692}, "notes_on_the_results": {"cautions": ["In this cell, halving or doubling the Gaussian changes the value at 100 K by 13%."]}}, "notes_on_the_results": {"remarks": ["At this density 3 of the 6 melts ended with a large hole, or with no network that runs through the cell in all three directions, and are left out.", "The cells that count have small voids, as 5% of their volume lies over 2.5 Å from any atom."]}, "run_times": ["r²SCAN+rVV10 relaxation, perturbation theory and Allen–Feldman sums in our DFT code (100 atoms): 627 s on 16 vCPUs (AMD EPYC)."]}